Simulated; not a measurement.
{"formula": "MgCoSiO4", "space_group": "Pnma", "property": "dielectric response", "method": {"name": "r²SCAN+U (U = 2.3 eV on Co) finite displacements for the vibrations and the Born charges, by forces and Berry phases, and HSE06 perturbation theory for the electronic permittivity, at 0 K, in its magnetic order", "program": "dft", "known_error": "In our tests of this method on magnetic insulators in which HSE06 gave a value, most of them with a U, the electronic permittivity was typically 5% from the measured one (12 crystals, whose mean errors reached 10%), and the static one typically 7% (15, many measured at room temperature, whose mean errors reached 21%)."}, "notes": ["Perturbation theory here doesn't take r²SCAN with spin, so the electronic permittivity is HSE06's, on the same structure.", "The indices and the reflectance, at normal incidence, hold well below the gap and above the vibrations, and the polarisability is by Clausius and Mossotti's relation. A single permittivity is a mean over directions, and the single index and the reflectance follow from the mean electronic permittivity. The principal indices are listed lowest first, and the birefringence is their spread.", "Tensors have x along a and y in the plane of a and b, and a Born tensor is that of the atom at its site's listed position, with a row for each direction of the field. An element's sites are numbered in the structure's order.", "The listed frequencies are harmonic, at Γ and transverse, with each degenerate set given once. Stability away from Γ wasn't calculated.", "The remaining notes are on the crystal's structure and ground state.", "In our tests on oxides, the gap in r²SCAN with a U missed measured ones by 0.5 eV on average, and was about as often too wide as too narrow.", "r²SCAN+U can choose the wrong magnetic order, or give one to a crystal that really has none."], "structure": {"cell": {"a": 10.2, "b": 6.02, "c": 4.775}, "sites": [["Mg", "4a", 0, 0, 0], ["Co", "4c", 0.2207, 0.25, 0.4885], ["Si", "4c", 0.4054, 0.25, 0.9262], ["O", "4c", 0.0517, 0.25, 0.7264], ["O", "4c", 0.4118, 0.25, 0.2637], ["O", "8d", 0.1631, 0.5334, 0.2769]], "relaxed_in": "r²SCAN+U (U = 2.3 eV on Co)", "starting_structure": "a calculated one from the Materials Project"}, "values": {"static_permittivity": 7.59, "electronic_permittivity": 3.07, "ionic_permittivity": 4.52, "refractive_index": 1.75, "principal_refractive_indices": [1.746, 1.748, 1.761], "birefringence": 0.016, "reflectance_below_the_gap": 0.075, "electronic_polarisability_Å3_per_formula_unit": 7.14, "static_permittivity_tensor": [[8.71, 0, 0], [0, 7.16, 0], [0, 0, 6.91]], "electronic_permittivity_tensor": [[3.05, 0, 0], [0, 3.1, 0], [0, 0, 3.06]], "born_charges_e": [{"site": "Mg", "mean": 2.06, "tensor": [[1.93, -0.27, 0.05], [-0.21, 2.0, -0.1], [0.05, -0.1, 2.24]]}, {"site": "Co", "mean": 2.25, "tensor": [[2.41, 0, 0.1], [0, 2.37, 0], [0.15, 0, 1.98]]}, {"site": "Si", "mean": 3.04, "tensor": [[2.94, 0, -0.05], [0, 3.05, 0], [0.08, 0, 3.12]]}, {"site": "O1", "mean": -1.84, "tensor": [[-2.33, 0, -0.04], [0, -1.5, 0], [0.01, 0, -1.68]]}, {"site": "O2", "mean": -1.82, "tensor": [[-1.6, 0, 0.09], [0, -1.45, 0], [0.06, 0, -2.42]]}, {"site": "O3", "mean": -1.85, "tensor": [[-1.68, 0.25, 0.17], [0.27, -2.23, 0.06], [0.14, 0.14, -1.63]]}], "infrared_active_frequencies_cm-1": [130, 187, 187, 191, 195, 227, 228, 257, 277, 286, 295, 300, 360, 375, 391, 396, 397, 417, 446, 456, 470, 496, 496, 503, 513, 517, 594, 605, 823, 829, 856, 859, 945, 974, 984], "permittivity_that_each_adds": [0.04, 0.02, 0.05, 0.05, 0.06, 0.25, 0.08, 1.17, 0.14, 0.04, 0.04, 0.01, 0.09, 0.02, 0.6, 0.08, 0.0, 0.3, 0.18, 0.03, 0.09, 0.12, 0.1, 0.17, 0.03, 0.03, 0.09, 0.0, 0.07, 0.0, 0.14, 0.24, 0.02, 0.14, 0.0], "other_optical_frequencies_cm-1": [81, 135, 138, 153, 172, 174, 178, 206, 207, 239, 257, 258, 276, 278, 280, 294, 298, 302, 307, 311, 326, 333, 343, 356, 397, 416, 418, 421, 433, 464, 504, 518, 551, 570, 575, 600, 615, 811, 823, 843, 846, 865, 883, 891, 968, 978], "highest_polar_longitudinal_frequency_cm-1": 1063}, "ground_state": {"method": "r²SCAN+U", "program": "dft", "energy_above_hull_meV_per_atom": 13, "magnetic_order": "antiferromagnetic"}, "notes_on_the_results": {"notes": ["Of the 4.52 that the ions add to the mean permittivity, 1.17 comes from the vibration at 257 cm⁻¹ (kinetic energy 49% Co, 35% O and 11% Si) and 0.60 from that at 391 cm⁻¹ (52% Mg and 42% O). The lowest vibration that adds 0.1 or more is at 227 cm⁻¹ (39% Co, 34% Mg and 19% O), and adds 0.25. The polar vibrations' mean frequency, weighted by what each adds and taken over inverse squares, is 323 cm⁻¹. That leaves out those under 187 cm⁻¹, which together add only 0.06.", "The lowest optical vibration's kinetic energy is 37% O, 23% Co, 22% Mg and 18% Si, and the highest one's 54% O and 46% Si.", "The structure's symmetry forbids piezoelectricity.", "A comparison in PBEsol, with a U of 3.32 eV on Co, on the crystal relaxed again, gave no result. One of its runs stopped before its end. That relaxation, and any run in PBEsol with phonons or Berry phases, count in this record's times, but not in its values."]}, "run_times": {"this_property": ["r²SCAN+U finite-difference Γ-point phonons with their ground state (28 atoms, 36 k-points, spin-polarised): 17 min on 16 vCPUs (Intel Xeon).", "r²SCAN+U single point with Berry-phase polarisation, 26 runs (28 atoms, 60 k-points, spin-polarised): 19 to 97 s each on 16 vCPUs, summing to 18 min.", "HSE06 single point (28 atoms, 12 k-points, spin-polarised): 2.7 min on 16 vCPUs (AMD EPYC).", "HSE06 DFPT permittivity and Born charges with their ground state (28 atoms, 12 k-points, further k-points of its own for the field's response, spin-polarised): 6.8 min on 32 vCPUs (Intel Xeon).", "PBEsol+U single point, 2 runs (28 atoms, 36 k-points, spin-polarised): 22 to 24 s each on 4 vCPUs.", "PBEsol+U single point (28 atoms, 120 k-points, spin-polarised): 40 s on 16 vCPUs (Intel Xeon).", "PBEsol+U search for the lowest filling of the orbitals (28 atoms, 12 k-points, spin-polarised, light settings): 58 s on 4 vCPUs (AMD EPYC).", "PBEsol+U relaxation (28 atoms, 36 k-points, spin-polarised, 5 steps): 49 s on 4 vCPUs (Intel Xeon 6975P-C).", "PBEsol+U single point with band energies, 2 runs (28 atoms, 120 k-points, spin-polarised): 32 s (bands at 72 k-points) and 35 s (bands at 4 k-points) on 16 vCPUs (AMD EPYC).", "PBEsol+U DFPT Γ-point phonons, permittivity and Born charges with their ground state, unfinished (28 atoms, 48 k-points, spin-polarised): 75 min on 16 vCPUs (Intel Xeon).", "Together these used 34 vCPU-hours."]}}